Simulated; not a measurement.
{"material": "amorphous SiO₂/largely crystalline HfO₂ with an oxide layer of 75% Dy and 25% Ge", "family": "dipole layers between amorphous silica and largely crystalline hafnia", "design": {"dopant": "Ge", "codopant": "Dy", "share": 75}, "added_cations_1e14_per_cm2": {"Dy": 5.44, "Ge": 1.81}, "method": "Learned potentials made this structure. NEP89 quenched the two films, and PET-MAD relaxed them, and then, with every mass set to 25 u, melted the middle of the stack at 5000 K, held it at 3200 K for 4.5 ps, cooled it to 1400 K in 9 ps and then to 100 K, and relaxed it. r²SCAN in our DFT code at 500 eV (PAW, Γ point, dipole correction) then relaxed it for up to 12 steps, towards 0.12 eV/Å. Atoms tagged 0 stayed where the potentials put them, and those tagged 2 moved as one body. The undoped stacks' and crystalline oxides' values were calculated beforehand in our DFT code, with the same PAW files. A threshold shift is the vacuum step of a blank, which is the same stack with a layer of HfO₂, less this stack's. The learned potential is poor for open 4f shells, so it melted Y in place of Dy, and only the DFT relaxation tells the two apart. There Dy is trivalent, with its 4f electrons held in the core, so their levels are left out of the gap.", "check_against_measurements": "This method missed its check: for six elements, differences between mean shifts were 0.32 V off, where 0.25 was allowed and predicting no change gives 0.44. That supports a large change's direction, and not its size. The other quantities are unchecked. Measured with Dy alone, in other stacks: about −0.25 V from a 1 nm cap, of which an unknown share reached the interface (Van Elshocht et al., Journal of Vacuum Science and Technology B 27, 209, 2009). No measured shift was compared for Ge.", "limits": "There is no silicon channel, gate metal or fixed charge, and the layer was put at the interface by hand. The potentials have no explicit long-range electrostatics. PET-MAD's energies favour large dipoles more than r²SCAN's do, so it probably exaggerates differences between layers. The slab's free faces can set its gap. The melt's height is fixed by an assumed volume for each oxide, which the added thickness mostly repeats.", "note": "This is one small glass. Its step scatters from glass to glass by 0.6 to 1.2 V, depending on the layer, so only the mean of many is a prediction. A state's shares are as our DFT code divides it among the atoms, and another division would give other shares.", "caution": "Some of these results are doubtful; see the notes after them.", "zero_of_the_shifts": "The blank only adds HfO₂ to HfO₂, which should shift nothing, yet its vacuum step lies 0.26 ± 0.05 V from that of the stack with no layer, for an unknown cause. So the zero of these shifts is unsure by about that much, and those from the blank were mostly more negative than the measured ones.", "threshold_shift_of_all_cells_V": {"mean": -0.312, "standard_error": 0.073, "cells": 125, "mean_from_the_stack_with_no_layer": -0.043}, "r2SCAN": {"vacuum_step_hafnia_less_silica_eV": -1.567, "slab_gap_eV": 4.032, "highest_filled_state_shares": {"O": 0.95, "Si": 0.01, "Hf": 0.02, "Dy": 0.02, "Ge": 0.0}, "lowest_empty_state_shares": {"O": 0.38, "Si": 0.0, "Hf": 0.62, "Dy": 0.0, "Ge": 0.0}, "threshold_shift_V": 0.397, "largest_force_left_eV_per_angstrom": 0.454, "dopants": {"Dy": {"effective_coordination_number": 4.95, "oxygen_bond_angstrom": 2.242, "share_of_its_oxygens_on_Si": 0.64, "share_of_its_oxygens_on_Hf": 0.43}, "Ge": {"effective_coordination_number": 4.31, "oxygen_bond_angstrom": 1.785, "share_of_its_oxygens_on_Si": 0.44, "share_of_its_oxygens_on_Hf": 0.44}}, "Si_O_Si_bridges": 39, "oxygens_on_one_Si": 18, "O_O_bonds": 0}, "structure_from_the_learned_potentials": {"cell_angstrom": [10.5, 10.5, 29.0], "elements": "O O O O O Si Si O O O O O O O Si O O Si O O O Si Si Si Si O O Si O O O Si O Si O O O O O O O Si O O O Si O Si O O Si Si O O Si O Si O O Si Si O O O Si O Si O O Si O Si Hf Hf Hf Hf Hf O O O O Hf O O Hf O Hf Hf Hf O O O O Hf O Hf O O O O O O O O O O O O O O O Hf Hf O Hf O Hf O O O Hf O Hf O O O O Hf O Hf O Hf Hf Hf O O O O O O O O O Hf Dy Dy Dy Dy O O O O O Dy O O O O Dy O Ge O O Ge O", "tags": "111011110011111000011110100010110000011011011000010000010010110001100001212121212122212122111222111222212211211212212212111122111111212212212211111111111111111111111", "positions_angstrom": [[4.093, 9.884, 15.007], [2.578, 10.479, 10.125], [2.026, 4.515, 10.06], [6.349, 4.383, 5.775], [6.8, 9.112, 9.029], [4.292, 0.788, 14.115], [0.736, 7.218, 13.69], [3.026, 1.65, 14.655], [3.03, 7.819, 6.128], [0.044, 4.913, 8.506], [10.308, 0.346, 10.013], [8.487, 1.914, 11.87], [7.853, 0.702, 9.782], [7.503, 4.447, 11.968], [9.139, 8.301, 11.554], [4.617, 9.996, 6.296], [5.6, 1.878, 5.782], [1.66, 4.864, 8.562], [2.139, 3.711, 7.53], [2.212, 7.981, 13.334], [5.483, 0.053, 10.75], [7.862, 3.254, 10.996], [2.495, 9.014, 9.453], [7.954, 4.515, 6.04], [3.208, 7.433, 12.1], [3.749, 8.804, 8.477], [10.024, 2.492, 7.461], [2.183, 3.877, 5.909], [3.966, 2.224, 10.041], [4.959, 3.397, 7.855], [8.902, 9.93, 12.041], [4.335, 5.353, 16.359], [3.728, 3.622, 5.479], [8.817, 10.15, 6.176], [9.662, 0.844, 5.444], [1.021, 2.878, 5.314], [1.15, 9.013, 8.474], [5.856, 5.489, 15.897], [6.44, 6.532, 9.355], [2.187, 6.271, 7.967], [0.889, 5.684, 14.071], [3.112, 4.462, 11.242], [5.723, 0.973, 8.254], [9.546, 8.422, 9.966], [10.354, 7.615, 12.377], [6.803, 7.678, 8.327], [1.872, 5.429, 5.5], [10.202, 9.527, 8.958], [5.679, 7.827, 7.158], [2.846, 3.315, 12.308], [5.149, 3.364, 6.227], [10.038, 2.383, 5.834], [9.385, 9.998, 7.677], [8.171, 4.303, 7.655], [5.798, 0.552, 6.672], [4.582, 4.581, 10.431], [9.48, 3.697, 8.403], [8.848, 3.365, 5.294], [2.988, 5.82, 12.113], [4.233, 8.568, 6.963], [6.42, 0.087, 9.447], [9.094, 3.326, 9.919], [7.244, 10.468, 6.293], [8.555, 5.945, 5.523], [9.135, 7.288, 6.242], [6.548, 2.952, 10.049], [5.074, 3.278, 9.485], [8.223, 7.359, 7.601], [0.26, 7.228, 6.42], [1.817, 6.752, 6.456], [8.934, 8.699, 5.441], [8.983, 0.64, 10.911], [0.954, 1.524, 23.27], [5.25, 5.142, 19.705], [3.549, 3.274, 22.185], [10.379, 8.423, 19.518], [8.797, 6.774, 22.162], [3.907, 3.291, 20.075], [2.433, 5.023, 21.89], [8.617, 2.61, 15.208], [7.678, 5.025, 21.877], [2.417, 3.39, 17.69], [4.92, 3.278, 23.659], [7.362, 10.268, 23.695], [6.214, 1.522, 23.281], [9.059, 10.252, 20.004], [3.55, 6.776, 22.182], [10.104, 1.569, 16.093], [8.795, 10.274, 22.161], [2.106, 3.272, 23.706], [8.736, 6.491, 15.845], [7.321, 8.87, 14.794], [3.913, 8.662, 18.029], [6.214, 5.024, 23.279], [10.164, 3.274, 23.637], [0.959, 5.021, 23.272], [6.252, 6.794, 19.451], [1.118, 3.026, 19.234], [1.046, 3.012, 16.294], [4.959, 1.53, 21.7], [4.96, 8.524, 21.698], [7.363, 6.774, 23.693], [2.105, 6.774, 23.699], [3.82, 10.373, 19.997], [7.679, 8.523, 21.874], [10.206, 1.527, 21.68], [9.27, 1.625, 18.126], [9.099, 3.244, 20.078], [10.207, 8.528, 21.682], [6.351, 10.34, 19.736], [8.583, 4.362, 17.826], [6.216, 8.521, 23.277], [8.948, 8.38, 15.884], [7.362, 3.275, 23.695], [0.958, 8.525, 23.27], [3.758, 6.766, 20.006], [3.548, 10.277, 22.182], [4.918, 10.277, 23.654], [7.8, 7.562, 11.84], [2.104, 10.274, 23.703], [2.55, 10.194, 18.213], [9.147, 6.691, 19.959], [5.027, 1.611, 19.542], [6.763, 1.71, 18.094], [10.165, 6.775, 23.636], [4.918, 6.776, 23.658], [1.303, 0.267, 16.704], [5.346, 8.594, 19.481], [1.382, 8.401, 18.04], [2.566, 6.851, 18.354], [3.619, 6.8, 16.328], [10.352, 5.144, 19.495], [8.796, 3.275, 22.162], [10.499, 1.469, 19.711], [2.431, 1.526, 21.887], [10.207, 5.022, 21.684], [1.117, 10.33, 19.625], [2.434, 8.528, 21.889], [4.957, 5.029, 21.699], [8.611, 0.055, 16.207], [10.162, 10.28, 23.636], [7.678, 1.523, 21.884], [9.182, 8.702, 17.92], [7.836, 10.334, 18.249], [1.976, 3.693, 14.243], [7.905, 4.632, 15.72], [1.758, 10.116, 14.598], [5.392, 8.338, 15.79], [5.827, 1.216, 14.051], [4.754, 7.643, 12.368], [1.092, 6.73, 19.868], [1.396, 5.206, 17.97], [2.572, 7.956, 10.679], [6.255, 6.256, 11.405], [3.615, 0.359, 12.633], [10.495, 0.821, 14.307], [3.415, 4.154, 15.807], [4.121, 4.938, 17.983], [7.887, 0.621, 14.07], [0.228, 8.308, 14.858], [7.897, 3.007, 18.699], [6.478, 8.959, 17.593], [6.445, 3.512, 19.649], [3.891, 0.741, 10.953], [3.546, 1.599, 18.034]]}, "structure_after_r2SCAN": {"cell_angstrom": [10.5, 10.5, 29.0], "elements": "O O O O O Si Si O O O O O O O Si O O Si O O O Si Si Si Si O O Si O O O Si O Si O O O O O O O Si O O O Si O Si O O Si Si O O Si O Si O O Si Si O O O Si O Si O O Si O Si Hf Hf Hf Hf Hf O O O O Hf O O Hf O Hf Hf Hf O O O O Hf O Hf O O O O O O O O O O O O O O O Hf Hf O Hf O Hf O O O Hf O Hf O O O O Hf O Hf O Hf Hf Hf O O O O O O O O O Hf Dy Dy Dy Dy O O O O O Dy O O O O Dy O Ge O O Ge O", "tags": "111011110011111000011110100010110000011011011000010000010010110001100001212121212122212122111222111222212211211212212212111122111111212212212211111111111111111111111", "positions_angstrom": [[3.934, 10.141, 15.015], [2.599, 10.414, 10.197], [2.042, 4.631, 10.077], [6.349, 4.383, 5.775], [6.746, 9.106, 9.054], [4.19, 1.052, 14.116], [0.652, 7.27, 13.49], [2.996, 1.929, 14.643], [3.03, 7.819, 6.128], [0.044, 4.913, 8.506], [10.347, 0.35, 9.988], [8.47, 1.903, 11.773], [7.875, 0.707, 9.685], [7.491, 4.412, 12.079], [9.07, 8.293, 11.445], [4.617, 9.996, 6.296], [5.6, 1.878, 5.782], [1.66, 4.864, 8.562], [2.139, 3.711, 7.53], [2.171, 7.992, 13.2], [5.517, 0.142, 10.791], [7.868, 3.288, 11.0], [2.497, 8.986, 9.448], [7.954, 4.515, 6.04], [3.254, 7.467, 12.075], [3.749, 8.804, 8.477], [10.024, 2.492, 7.461], [2.183, 3.877, 5.909], [3.981, 2.184, 9.924], [4.959, 3.397, 7.855], [8.85, 9.924, 11.922], [4.409, 5.448, 15.518], [3.728, 3.622, 5.479], [8.817, 10.15, 6.176], [9.662, 0.844, 5.444], [1.021, 2.878, 5.314], [1.15, 9.013, 8.474], [5.755, 5.542, 14.668], [6.434, 6.565, 9.405], [2.187, 6.271, 7.967], [0.784, 5.713, 13.76], [3.216, 4.489, 11.161], [5.723, 0.973, 8.254], [9.435, 8.434, 9.861], [10.373, 7.636, 12.109], [6.803, 7.678, 8.327], [1.872, 5.429, 5.5], [10.202, 9.527, 8.958], [5.679, 7.827, 7.158], [2.957, 3.258, 12.106], [5.149, 3.364, 6.227], [10.038, 2.383, 5.834], [9.385, 9.998, 7.677], [8.171, 4.303, 7.655], [5.798, 0.552, 6.672], [4.644, 4.579, 10.325], [9.48, 3.697, 8.403], [8.848, 3.365, 5.294], [3.305, 5.823, 12.096], [4.233, 8.568, 6.963], [6.417, 0.095, 9.446], [9.101, 3.398, 9.94], [7.244, 10.468, 6.293], [8.555, 5.945, 5.523], [9.135, 7.288, 6.242], [6.567, 2.956, 10.069], [5.108, 3.247, 9.449], [8.223, 7.359, 7.601], [0.26, 7.228, 6.42], [1.817, 6.752, 6.456], [8.934, 8.699, 5.441], [8.993, 0.644, 10.821], [1.286, 1.688, 22.532], [5.594, 5.22, 18.932], [3.881, 3.438, 21.447], [10.727, 8.637, 18.8], [9.129, 6.938, 21.424], [4.171, 3.472, 19.313], [2.764, 5.187, 21.152], [8.654, 2.642, 14.54], [8.009, 5.189, 21.14], [2.664, 3.499, 17.02], [5.252, 3.442, 22.921], [7.694, 10.432, 22.957], [6.546, 1.686, 22.544], [9.391, 10.431, 19.31], [3.882, 6.94, 21.445], [10.155, 1.753, 15.478], [9.127, 10.438, 21.423], [2.438, 3.436, 22.968], [8.563, 6.596, 14.982], [7.21, 9.106, 14.2], [4.265, 8.753, 17.333], [6.546, 5.188, 22.541], [10.496, 3.438, 22.899], [1.29, 5.185, 22.534], [6.624, 6.869, 18.741], [1.421, 3.235, 18.675], [0.984, 3.207, 15.946], [5.291, 1.694, 20.962], [5.291, 8.688, 20.96], [7.695, 6.938, 22.955], [2.437, 6.938, 22.961], [4.111, 10.496, 19.256], [8.01, 8.687, 21.136], [10.538, 1.691, 20.942], [9.384, 1.792, 17.49], [9.361, 3.527, 19.26], [10.539, 8.692, 20.944], [6.655, 10.361, 19.08], [8.094, 4.402, 16.796], [6.548, 8.685, 22.539], [8.704, 8.429, 15.426], [7.694, 3.439, 22.957], [1.29, 8.689, 22.532], [4.148, 6.881, 19.275], [3.879, 10.441, 21.444], [5.25, 10.441, 22.916], [7.773, 7.5, 11.8], [2.436, 10.439, 22.965], [2.861, 10.35, 17.424], [9.538, 6.831, 19.231], [5.281, 1.736, 18.828], [6.896, 1.752, 17.442], [10.497, 6.939, 22.898], [5.25, 6.94, 22.92], [1.3, 0.441, 16.196], [5.676, 8.621, 18.792], [1.707, 8.563, 17.311], [2.903, 7.036, 17.661], [3.747, 6.922, 15.653], [10.842, 5.345, 18.912], [9.127, 3.439, 21.424], [10.79, 1.655, 18.956], [2.763, 1.69, 21.149], [10.538, 5.186, 20.946], [1.437, 10.534, 18.892], [2.765, 8.692, 21.151], [5.289, 5.193, 20.961], [8.799, 0.148, 15.56], [10.494, 10.444, 22.898], [8.01, 1.687, 21.146], [9.413, 8.821, 17.323], [8.08, 10.465, 17.648], [1.717, 3.622, 13.815], [7.81, 4.68, 14.632], [1.697, 10.221, 14.172], [5.355, 8.463, 15.127], [5.712, 1.46, 13.978], [4.756, 7.887, 12.447], [1.497, 6.986, 19.235], [1.783, 5.37, 17.383], [2.628, 7.861, 10.613], [6.142, 6.296, 11.46], [3.558, 0.484, 12.646], [10.95, 1.375, 13.705], [3.294, 4.363, 15.158], [4.556, 5.022, 17.143], [7.683, 0.712, 13.722], [0.12, 8.442, 14.531], [8.037, 3.147, 17.956], [6.848, 8.969, 16.823], [6.698, 3.522, 19.111], [3.887, 0.789, 10.953], [3.781, 1.743, 17.357]]}, "notes_on_the_results": {"known_limit": "Where our DFT code holds a lanthanide's 4f shell in the core, it uses pslibrary's PAW files with an added f projector. That projector was set by agreement with VASP, so a repeat in VASP isn't wholly independent. "}, "run_times": ["melt and quench of 2 cells with the learned potential PET-MAD, 64 runs (165 atoms): 2,456 to 5,057 s each on 4 vCPUs (AMD EPYC, Intel Xeon).", "r²SCAN relaxation in our DFT code, 128 runs (165 atoms): 150 to 1,393 s each on 16 vCPUs (AMD EPYC, Intel Xeon).", "HSE06 single point in our DFT code, 3 runs (165 atoms): 461 to 1,679 s each on 16 vCPUs (AMD EPYC, Intel Xeon)."]}